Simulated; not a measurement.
{"material": "ZnO with Ca on 8.33% of the cation sites, as a (0001) film at -2% biaxial strain", "series": ["ZnO with 4 X on cation sites, in a cell of 48 formula units, as a film at -2% strain: the element X changes", "ZnO with 4 Ca on cation sites, in a cell of 48 formula units, as a film: the strain changes", "ZnO with n Ca on cation sites, in a cell of 48 formula units, as a film at -2% strain: the number n changes"], "method": "Plane-wave PAW DFT in our DFT code, with static nuclei, in a neutral periodic cell of 48 formula units, Zn44Ca4O48. Structures were searched with the learned potential PET-MAD, which also proposed the steps, and relaxed on r²SCAN+rVV10's forces at the k-point (¼, ¼, ¼). Values in r²SCAN, PBEsol and LDA are each relaxed again in that functional, on its own lattice, and HSE06's are single points on the r²SCAN+rVV10 structures. Energies, gaps and charges are taken on four k-points that include Γ, after a search for lower electronic states, which also tries spin in the main method, and in the others if the gap is narrow. A gap is between the last filled and the first empty level there, a defect's included. The smooth cutoff is centred at 570 eV, or 510 eV in HSE06. The film is a bulk cell with no surfaces, whose plane is held at this strain from the same composition's stress-free wurtzite phase (positive is tensile). Its height is free. The cations are in one fixed quasi-random arrangement. Coordinations are Hoppe's effective ones, with their weighted bond lengths. The dopants' and vacancies' sites aren't searched again in the reversed state, so it can differ in energy. Uniform reversal is a climbing elastic band on which the columns of atoms along c are held in step. The atoms are otherwise free. A barrier is its top over the starting state. That top wasn't tested for a second unstable direction, so a lower way may lie beside it. The polarisation is half the charge that a reversal moves along c, by Berry phases. Those phases, and the images' and the reversed state's energies, are at (¼, ¼, ¼). The steepest slope is the field along c at which the band's own path would run downhill throughout. Nothing is relaxed in a field, so it only estimates the intrinsic coercive field. Real films switch by nuclei and moving walls, at lower fields. The free path holds no atoms, and its barrier depends on the cell's size. It was searched with PET-MAD, on which its way between the saddles rests. The other methods have only the saddle that is highest in the main one.", "known_errors": ["The checks against measurements give mean differences, for r²SCAN+rVV10 unless another method is named. Our marks were set beforehand. A value's is in brackets, and changes between compositions or stresses have to be within 50% of their size, with 80% going the right way.", "The polarisation, against the remanent one of AlScN, AlBN, AlYN, AlGdN, GaScN and ZnMgO films: 7% off on 15 values (mark 10%); the changes are 37% off; 6 of 6 go the right way. This met our marks.", "The steepest slope of a uniform reversal's energy against its polarisation, in stress-free cells, against alloy films' coercive fields: 4.0 times as large on 9 values (mark 50%). This missed our marks. In clamped AlScN it's 6 times. Films switch by nuclei and moving walls.", "That slope's relative changes, against those of coercive fields: the changes are 39% off; 12 of 14 go the right way. This met our marks.", "Barriers have no measured values. Other dopants weren't checked, nor the effects of vacancies.", "VASP's r²SCAN+rVV10 differs by 1% on 6 barriers (of 228 meV per formula unit on average).", "In undoped crystals, on 24 barriers (of 409 meV per formula unit on average), the differences from the RPA are 3% for r²SCAN+rVV10, 4% for r²SCAN, 8% for PBEsol, 4% for LDA and 2% for HSE06.", "The free path is searched twice, the second time harder, and the lower sound one is kept. ", "Our DFT code warns that the Berry phases' mesh is coarse, but 2×2×4 k-points changed 7 polarisations by 0.2% at most.", "Another quasi-random arrangement of the dopants changed 12 uniform barriers by 4% on average, and 19 meV per formula unit at most."], "starting_state": {"r²SCAN+rVV10": {"a_A": 3.206, "c_A": 5.33, "c_over_a": 1.663, "mean_u": 0.3718, "least_and_most_buckling_of_a_column_A": [0.56, 0.73], "volume_per_cation_site_A3": 23.72, "by_element": {"Zn": {"coordination": 4.0, "bond_A": 1.959, "bader_charge_e": 1.28}, "Ca": {"coordination": 4.0, "bond_A": 2.183, "bader_charge_e": 1.53}, "O": {"coordination": 3.9, "bond_A": 1.968, "bader_charge_e": -1.3}}, "mean_stress_in_the_plane_GPa": -3.9}, "gap_eV": {"r²SCAN+rVV10": 1.42, "HSE06": 2.76}}, "uniform_reversal": {"by the layered hexagonal structure": {"motion": "Each buckled layer flattens, and buckles the other way.", "barrier_meV_per_formula_unit": {"r²SCAN+rVV10": 318.6, "r²SCAN": 307.8, "PBEsol": 296.9, "LDA": 321.2, "HSE06": 334.4}, "polarisation_uC_per_cm2": {"r²SCAN+rVV10": 90.2, "r²SCAN": 89.4, "PBEsol": 90.4, "LDA": 93.1}, "steepest_slope_as_a_field_there_and_back_MV_per_cm": {"r²SCAN+rVV10": [37.4, 37.4], "r²SCAN": [37.8, 37.7], "PBEsol": [37.1, 37.3], "LDA": [39.3, 39.6]}, "reversed_state's_energy_meV_per_formula_unit": {"r²SCAN+rVV10": 0.2, "r²SCAN": 0.2, "PBEsol": 0.1, "LDA": 0.1}, "r²SCAN+rVV10": {"anions'_mean_travel_against_the_cations_A": 1.366, "effective_charge_of_an_anion_over_that_travel_e": -1.95, "images": {"charge_switched_uC_per_cm2": [0.0, 0.8, 4.3, 17.6, 40.3, 64.2, 89.8, 115.3, 139.0, 162.6, 175.9, 179.4, 180.3], "energy_meV_per_formula_unit": [0.0, 2.8, 15.3, 67.7, 189.9, 288.5, 318.9, 290.4, 196.8, 71.2, 17.4, 3.5, 0.2], "largest_force_left_eV_per_A": 0.05}}, "top": {"r²SCAN+rVV10": {"a_A": 3.206, "c_A": 5.265, "c_over_a": 1.642, "mean_u": 0.4996, "least_and_most_buckling_of_a_column_A": [-0.01, 0.01], "volume_per_cation_site_A3": 23.43, "by_element": {"Zn": {"coordination": 3.3, "bond_A": 1.881, "bader_charge_e": 1.28}, "Ca": {"coordination": 4.7, "bond_A": 2.207, "bader_charge_e": 1.54}, "O": {"coordination": 3.1, "bond_A": 1.885, "bader_charge_e": -1.3}}, "mean_stress_in_the_plane_GPa": -17.1}, "gap_eV": {"r²SCAN+rVV10": 1.48, "HSE06": 2.82}}}}, "lowest_free_path_found": {"search": "PET-MAD relaxed 10 paths, towards 1 reversed state. The one that was kept, by its r²SCAN+rVV10 top, began as the route by the layered hexagonal structure, taken by single columns. It has 19 high summits in PET-MAD, of which r²SCAN+rVV10 refined 1.", "barrier_meV_per_formula_unit": {"r²SCAN+rVV10": 64.9, "r²SCAN": 58.1, "PBEsol": 55.9, "LDA": 64.2, "HSE06": 51.9}, "r²SCAN+rVV10": {"barrier_eV_per_cell": 3.12, "barrier_over_the_lowest_uniform_one": 0.2, "columns_at_the_top": {"under a fifth of the way": 10, "on their way": 1, "over four fifths of the way": 13}}, "top": {"r²SCAN+rVV10": {"a_A": 3.206, "c_A": 5.458, "c_over_a": 1.703, "mean_u": 0.517, "least_and_most_buckling_of_a_column_A": [-0.78, 0.78], "volume_per_cation_site_A3": 24.29, "by_element": {"Zn": {"coordination": 3.9, "bond_A": 1.952, "bader_charge_e": 1.28}, "Ca": {"coordination": 4.0, "bond_A": 2.193, "bader_charge_e": 1.54}, "O": {"coordination": 3.8, "bond_A": 1.961, "bader_charge_e": -1.3}}, "mean_stress_in_the_plane_GPa": -4.6}, "gap_eV": {"r²SCAN+rVV10": 1.38, "HSE06": 2.73}}}, "changes": {"from": "ZnO with Ca on 8.33% of the cation sites, as a (0001) film at 0% biaxial strain", "the barrier to uniform reversal by the layered hexagonal structure, in meV per formula unit": {"r²SCAN+rVV10": 99.4, "r²SCAN": 90.2, "PBEsol": 79.7, "LDA": 86.3, "HSE06": 82.2, "methods_agree_on_the_sign": "yes"}, "the barrier on the lowest free path found, in meV per formula unit": {"r²SCAN+rVV10": 5.8, "r²SCAN": 4.4, "PBEsol": 3.7, "LDA": 4.7, "HSE06": 1.3, "methods_agree_on_the_sign": "too close to tell"}, "the polarisation that reverses by the layered hexagonal structure, in μC/cm²": {"r²SCAN+rVV10": 9.5, "r²SCAN": 9.1, "PBEsol": 9.0, "LDA": 9.4, "methods_agree_on_the_sign": "yes"}}, "r²SCAN+rVV10_structure_at_the_top_by_the_layered_hexagonal_structure": {"cell_A": [[9.617, 0.0, 0.0], [0.0, 11.105, 0.0], [0.0, 0.0, 10.53]], "fractional_positions": {"Zn": "0.0094 0.0071 0.9473; 0.1691 0.2542 0.9829; 0.0046 0.1685 0.2124; 0.1583 0.4253 0.2252; 0.9979 0.0134 0.4554; 0.1718 0.2525 0.4481; 0.0082 0.1747 0.7126; 0.1607 0.4166 0.7146; 0.9944 0.4997 0.9773; 0.1580 0.7530 0.9618; 0.0029 0.6674 0.2240; 0.1684 0.9182 0.1825; 0.9859 0.4956 0.4747; 0.1370 0.7596 0.4548; 0.9947 0.6590 0.7308; 0.1587 0.9126 0.6942; 0.3407 0.0012 0.9552; 0.5010 0.2453 0.9922; 0.3323 0.1595 0.2236; 0.4801 0.4099 0.2266; 0.4990 0.2424 0.4677; 0.3315 0.1483 0.7097; 0.3260 0.5018 0.9679; 0.5079 0.7549 0.9617; 0.3315 0.6713 0.1832; 0.5154 0.9229 0.2121; 0.5128 0.7485 0.4705; 0.3272 0.6793 0.7455; 0.5082 0.9139 0.7109; 0.6739 0.0037 0.9408; 0.8366 0.2408 0.9739; 0.6705 0.1647 0.2271; 0.8256 0.4065 0.1999; 0.6895 0.0092 0.5004; 0.8381 0.2511 0.4665; 0.6746 0.1685 0.7209; 0.8287 0.4096 0.7473; 0.6566 0.4969 0.9765; 0.8338 0.7553 0.9765; 0.8545 0.9225 0.2252; 0.6534 0.4898 0.4779; 0.8334 0.7492 0.4884; 0.6704 0.6634 0.7266; 0.8480 0.9123 0.7206", "Ca": "0.3349 0.9685 0.4482; 0.4835 0.4048 0.7291; 0.3198 0.5312 0.4714; 0.6761 0.6637 0.2241", "O": "0.0002 0.0113 0.1595; 0.1687 0.2534 0.2205; 0.0086 0.1715 0.4988; 0.1465 0.4166 0.4315; 0.0108 0.0062 0.7430; 0.1841 0.2535 0.7098; 0.0060 0.1796 0.9258; 0.1655 0.4207 0.0088; 0.9846 0.5049 0.1972; 0.1594 0.7453 0.1681; 0.0046 0.6566 0.5119; 0.1277 0.9124 0.3903; 0.9968 0.4904 0.7544; 0.1552 0.7561 0.7482; 0.9905 0.6654 0.9425; 0.1760 0.9211 0.9862; 0.3416 0.9915 0.2286; 0.4996 0.2463 0.2002; 0.3340 0.1641 0.4405; 0.4918 0.4062 0.5041; 0.3298 0.9850 0.6747; 0.4982 0.2149 0.7584; 0.3290 0.1629 0.9924; 0.4863 0.4118 0.9503; 0.3312 0.5131 0.2495; 0.4911 0.7608 0.1889; 0.3246 0.7285 0.4705; 0.5387 0.9095 0.4989; 0.3079 0.5202 0.6910; 0.5047 0.7448 0.7423; 0.3353 0.6681 0.9590; 0.5043 0.9213 0.9236; 0.6833 0.9962 0.2183; 0.8421 0.2465 0.2532; 0.6677 0.1667 0.4450; 0.8215 0.4179 0.4647; 0.6785 0.0012 0.7227; 0.8335 0.2526 0.6869; 0.6724 0.1618 0.0027; 0.8278 0.4080 0.9821; 0.6510 0.4765 0.1904; 0.8595 0.7647 0.2766; 0.6677 0.6545 0.4502; 0.8518 0.9190 0.5094; 0.6713 0.5023 0.7627; 0.8301 0.7453 0.6876; 0.6727 0.6676 0.9998; 0.8401 0.9156 0.9360"}}, "run_times": ["one route's r²SCAN+rVV10 relaxations and elastic bands in our DFT code, with starts and steps from PET-MAD (96 atoms): 1,129 s on 8 vCPUs (AMD EPYC 9755).", "a search for paths with PET-MAD, and its r²SCAN+rVV10 saddles in our DFT code, 2 runs (96 atoms): 2,101 to 3,598 s each on 16 vCPUs (Intel Xeon 6975P-C).", "r²SCAN+rVV10 single points in our DFT code, with a search for lower electronic states and Bader charges (96 atoms): 512 s on 8 vCPUs (AMD EPYC 9755).", "the phases, bands and saddle relaxed again in r²SCAN, in our DFT code, with steps from PET-MAD (96 atoms): 587 s on 8 vCPUs (AMD EPYC 9755).", "r²SCAN single points in our DFT code, with a search for lower electronic states (96 atoms): 131 s on 8 vCPUs (AMD EPYC 9755).", "the phases, bands and saddle relaxed again in PBEsol, in our DFT code, with steps from PET-MAD (96 atoms): 583 s on 8 vCPUs (AMD EPYC 9755).", "PBEsol single points in our DFT code, with a search for lower electronic states (96 atoms): 75 s on 8 vCPUs (AMD EPYC 9755).", "the phases, bands and saddle relaxed again in LDA, in our DFT code, with steps from PET-MAD (96 atoms): 876 s on 8 vCPUs (AMD EPYC 9755).", "LDA single points in our DFT code, with a search for lower electronic states (96 atoms): 75 s on 8 vCPUs (AMD EPYC 9755).", "HSE06 single points in our DFT code, with a search for lower electronic states (96 atoms): 30 s on one H100.", "r²SCAN+rVV10 single points in our DFT code, with a search for lower electronic states and Berry phases (96 atoms): 264 s on 8 vCPUs (AMD EPYC 9755).", "r²SCAN single points in our DFT code, with a search for lower electronic states and Berry phases (96 atoms): 260 s on 8 vCPUs (AMD EPYC 9755).", "PBEsol single points in our DFT code, with a search for lower electronic states and Berry phases (96 atoms): 178 s on 8 vCPUs (AMD EPYC 9755).", "LDA single points in our DFT code, with a search for lower electronic states and Berry phases (96 atoms): 184 s on 8 vCPUs (AMD EPYC 9755)."]}